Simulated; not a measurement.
{"formula": "C7H4F2O2", "space_group": "P2_1/c", "property": "refractive index and optical absorption", "method": {"name": "r²SCAN+rVV10 by independent particles, moved to HSE06's gap, without excitons, local fields, phonons or spin–orbit coupling", "program": "dft", "known_error": "In our tests on three crystals of molecules or rare-gas atoms the refractive index was 6 to 9% too high, partly because their relaxed cells are denser than the measured ones."}, "notes": ["Local fields, which are strong in a molecule or a molecular ion, would lower the index most along its bonds, and can halve the birefringence, though they hardly changed a carbonate's.", "The onsets rest on HSE06's gap, which is too narrow in such crystals, and leave out excitons, which lower a real edge and so take back much of that error, or reverse it. In our two tests, that gap lay 0.3 and 0.4 eV above the measured edge of absorption.", "Coordinates of k are in the reciprocal axes of the conventional cell.", "The remaining notes are on the crystal's structure and ground state.", "In a crystal of molecules, the gap in r²SCAN+rVV10 was typically 35 to 45% narrower than by G₀W₀ in our tests."], "structure": {"cell": {"a": 3.567, "b": 6.325, "c": 26.256, "beta": 89.35}, "sites": [["C", "4e", 0.0786, 0.1664, 0.1274], ["C", "4e", 0.1547, 0.1116, 0.1776], ["C", "4e", 0.1545, 0.0254, 0.0884], ["C", "4e", 0.307, 0.5846, 0.6874], ["C", "4e", 0.3092, 0.6741, 0.5982], ["C", "4e", 0.3851, 0.7274, 0.6486], ["C", "4e", 0.3956, 0.6808, 0.0557], ["H", "4e", 0.0431, 0.6812, 0.8809], ["H", "4e", 0.099, 0.2184, 0.2089], ["H", "4e", 0.0968, 0.0671, 0.0493], ["H", "4e", 0.3441, 0.6391, 0.9838], ["O", "4e", 0.272, 0.745, 0.0114], ["O", "4e", 0.4281, 0.0147, 0.4387], ["F", "4e", 0.3887, 0.6415, 0.7353], ["F", "4e", 0.4667, 0.087, 0.3382]], "relaxed_in": "r²SCAN+rVV10", "starting_structure": "a measured one from the Crystallography Open Database"}, "values": {"refractive_index_at_long_wavelengths": 1.74, "electronic_permittivity": 3.03, "refractive_index_at_589_nm": 1.79, "refractive_index_at_589_nm_by_polarisation": {"nearly perpendicular to the bc plane": 1.57, "along b": 1.87, "at 4° from c": 1.91}, "birefringence_at_long_wavelengths": 0.307, "birefringence_at_589_nm": 0.344, "abbe_number": 20, "onset_of_direct_absorption_at_1_per_μm_eV": 4.31, "onset_above_band_gap_eV": 0.2, "onset_of_direct_absorption_at_10_per_μm_eV": 4.37, "direct_absorption_at_589_nm_per_μm": 0, "efficiency_of_an_ideal_solar_cell_0.5_μm_thick_by_direct_absorption_percent": 0.0}, "ground_state": {"method": "r²SCAN+rVV10", "program": "dft", "energy_above_hull_meV_per_atom": 263, "magnetic_order": "none"}, "notes_on_the_results": {"notes": ["Every transition is moved up by 0.80 eV, which makes the least direct gap 4.31 eV, as in HSE06. The band gap in HSE06 is 4.11 eV, and without phonons nothing is absorbed between the two.", "The transition across r²SCAN+rVV10's least direct gap, at the zone-boundary point k = (0, 0.5, 0), is weak: its Kane energy 2|p|²/m is 0.97 eV, as a mean over polarisations. Several states lie at each end, and the Kane energy is summed over those at one end. The first transition at that point whose mean Kane energy is 1 eV or more lies 0.13 eV higher. But absorption is strong just above that gap, so the transition across the least direct gap doesn't describe the edge.", "Some polarisation reaches 1 per μm at 4.31 eV, and at 4.42 eV all of them do, a spread of 0.11 eV. The first polarisation lies along b and the last nearly perpendicular to the ab plane, 90° apart.", "Up to 11 eV, the mean ε₂, smoothed by 0.1 eV, has peaks of 3.1 at 5.0 eV, 5.1 at 6.1 eV, 4.1 at 6.6 eV and 1.3 at 9.4 eV.", "The remaining notes are on the crystal's structure and ground state.", "Its volume ends 9% smaller than in the measured structure from which it began. The calculation leaves out thermal and zero-point expansion."]}, "run_times": {"this_property": ["HSE06 single point with band energies (60 atoms, 18 k-points, bands at 6 k-points): 58 s on 32 vCPUs (Intel Xeon).", "r²SCAN+rVV10 single point with independent-particle optics (60 atoms, 32 k-points, 16-point k-mesh for the optics, 260 bands, k·p interpolation between the k-points): 32 s on 16 vCPUs (AMD EPYC).", "r²SCAN+rVV10 single point with independent-particle optics (60 atoms, 32 k-points, 1 k-point for the optics, 91 empty bands): 18 s on 16 vCPUs (AMD EPYC).", "Together these used 44 vCPU-minutes."]}}